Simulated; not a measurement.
{"formula": "RbCd2PuCl8", "space_group": "P-1", "property": "effective masses", "method": {"name": "r²SCAN+rVV10 without spin–orbit coupling or phonons, as the bare bands' conductivity masses, averaged over each edge's carriers at 300 K", "program": "The DFT code and BoltzTraP2 26.3.1"}, "notes": ["A carrier's mass is the harmonic mean over directions.", "The distance to the next band is the least at one k-point, among the states within 0.1 eV of the edge.", "A density-of-states mass is that of one band with both spins which would hold as many carriers.", "The moments are held in their order, which a real crystal may have lost at 300 K. Another order, even of nearly the same energy, can halve or double a heavy mass.", "Values are capped at 50 mₑ. A heavier mass is only rough, and the interpolation's noise can make it far too light.", "In reality an actinide's 5f bands are much changed by spin–orbit coupling and by correlation, which are left out, so the figures for any edge that is made of them are only a rough guide.", "Coordinates of k are in the reciprocal axes of the conventional cell.", "The remaining notes are on the crystal's structure and ground state.", "A partly filled 5f shell has several states in r²SCAN, and a calculation can end in one that is up to 0.1 eV per atom above the lowest, with another gap and another ranking of the magnetic orders.", "r²SCAN puts the filled 5f levels of plutonium too high and the empty ones too low, so the real gap may be much wider than r²SCAN's, as it was by 1.5 to 2 eV in our tests of three dioxides.", "With spin–orbit coupling a gap in r²SCAN+rVV10 is usually too narrow, so it needn't be nearer the real one than the gap without.", "r²SCAN+rVV10 can choose the wrong magnetic order, or give one to a crystal that really has none."], "caution": "Some of these results are doubtful; see the notes after them.", "values": {"electron_mass_mₑ": "over 50", "electron_masses_by_direction_mₑ": {"at 6° from the normal to the ac plane": "over 50", "at 23° from the normal to the bc plane": "over 50", "at 10° from [101]": "over 50"}, "electron_density_of_states_mass_mₑ": 18, "effective_density_of_conduction_states_at_300_K_per_cm3": 2e+21, "conduction_bottom_at": "near k = (0.17, 0.27, −0.27)", "distance_to_the_next_conduction_band_of_its_spin_eV": 0.02, "distance_to_the_conduction_bottom_of_the_other_spin_eV": 1.02, "hole_mass_mₑ": "over 50", "hole_masses_by_direction_mₑ": {"at 4° from [10−1]": "over 50", "at 9° from [110]": "over 50", "at 18° from [1−11]": "over 50"}, "hole_density_of_states_mass_mₑ": 20, "effective_density_of_valence_states_at_300_K_per_cm3": 2.3e+21, "valence_top_at": "zone-boundary point k = (0.5, 0, 0.5)", "distance_to_the_next_valence_band_of_its_spin_eV": 0.17, "distance_to_the_valence_top_of_the_other_spin_eV": 2.05}, "structure": {"cell": {"a": 6.192, "b": 6.542, "c": 9.036, "alpha": 75.99, "beta": 81.02, "gamma": 82.31}, "sites": [["Rb", "1a", 0, 0, 0], ["Cd", "2i", 0.4697, 0.4576, 0.2222], ["Pu", "1b", 0, 0, 0.5], ["Cl", "2i", 0.1281, 0.687, 0.7434], ["Cl", "2i", 0.2187, 0.7723, 0.299], ["Cl", "2i", 0.3286, 0.2421, 0.4886], ["Cl", "2i", 0.4083, 0.2573, 0.0281]], "relaxed_in": "r²SCAN+rVV10", "starting_structure": "a calculated one from the Alexandria database"}, "ground_state": {"method": "r²SCAN+rVV10", "program": "dft", "energy_above_hull_meV_per_atom": 95, "magnetic_order": "ferromagnetic", "kind_of_order_is_decided_in_this_method": false}, "notes_on_the_results": {"notes": ["The conduction band comes within 0.02 eV of its bottom at the zone-boundary point k = (0.5, 0.5, 0.5) too.", "Electrons, whose edge lies at a point near k = (0.17, 0.27, −0.27): 100 mₑ at 6° from the normal to the ac plane, 180 at 23° from the normal to the bc plane and 200 at 10° from [101], with a harmonic mean of 150. Their band comes within 0.02 eV of that edge at the zone-boundary point k = (0.5, 0.5, 0.5), where the gap counts as direct. Their density-of-states mass, that of one band with both spins which would hold as many carriers as all their valleys do, is 18.5 mₑ. At the edge's own wavevector, the next band of its spin lies 0.07 eV higher. Among the states within 0.1 eV of the edge, that vertical distance falls to about 0.02 eV. The other spin's edge lies about 1.02 eV higher.", "The valence band comes within 0.02 eV of its top at the zone-boundary point k = (0.5, 0.5, 0.5) too.", "Holes, whose edge lies at the zone-boundary point k = (0.5, 0, 0.5): 330 mₑ at 4° from [10−1], 2900 at 9° from [110] and 4400 at 18° from [1−11], with a harmonic mean of 820. Their band comes within 0.02 eV of that edge at the zone-boundary point k = (0.5, 0.5, 0.5), where the gap counts as direct. Their density-of-states mass, that of one band with both spins which would hold as many carriers as all their valleys do, is 20.4 mₑ. At the edge's own wavevector, the next band of its spin lies 0.21 eV lower. Among the states within 0.1 eV of the edge, that vertical distance falls to about 0.17 eV. The other spin's edge lies about 2.05 eV lower.", "HSE06 puts the conduction bottom near k = (0.25, 0, 0.25), so the electrons' masses may differ from these.", "HSE06 puts the valence top at Γ, so the holes' masses may differ from these.", "The gap of these bands, 1.02 eV, is well under HSE06's, 3.63, so their edges may be other states than the real ones, or have other shapes.", "The remaining notes are on the crystal's structure and ground state.", "The crystal's relaxation moved far from the starting structure.", "The ground state's moments on plutonium are the spins alone, without the orbital moments that spin–orbit coupling brings. The real moments on plutonium, and their order, may be quite different, or they may vanish.", "The magnetic order is undecided, since the lowest states are too close to rank with confidence."], "on_the_method": {"known_error": "We have no test on magnets or on bands as narrow as its electrons' and holes', whose masses depend strongly on the functional, and whose real carriers often hop as small polarons."}}, "run_times": {"this_property": ["r²SCAN+rVV10 single point with band energies, 5 runs (12 atoms, 120 k-points, spin-polarised): from 52 s (bands at 1 k-point) to 3.2 min (bands at 85 k-points) on 16 vCPUs, summing to 10 min.", "BoltzTraP2, band interpolation and Boltzmann transport (12 atoms, 4 bands, 85 irreducible k-points): 4 s on 4 vCPUs (AMD EPYC).", "Together these used 2.8 vCPU-hours."]}}